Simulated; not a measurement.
{"fragment": "BH2", "formula": "BH2", "covered_by": "(CH3)3CN*, 5 in the cell, or 2.9 a nm²", "face": "Mo(110)", "about": "Part of a network of reactions for the thermal atomic layer deposition of Mo on itself. The slab was cut from the crystal at rev-vdW-DF2's lattice (a = 3.149 Å), and is 6.7 Å thick, with its lowest 50% of atoms held. In rev-vdW-DF2's tests of this slab with Cl, CO and an adatom, a finer k-mesh than the energies' moved an energy of adsorption by up to 0.03 eV (1.5%), a wider cell (where the site was the same) by 0.02 eV (0.8%), and more held layers by 0.02 eV (0.9%), where the percentages are of those energies' mean size. ", "method": "Plane-wave PAW DFT in our DFT code. rev-vdW-DF2 made the structures and vibrations, from starts that learned potentials proposed, and r²SCAN+rVV10, optB88-vdW and RPBE are single points on those structures. optB88-vdW is close kin to rev-vdW-DF2, so their agreement shows little. RPBE has no dispersion, so it binds large fragments too weakly, to the slab and to each other. A star marks what is adsorbed. Energies are electronic, with no zero-point energy unless they say so. PET-MAD ran with D3 dispersion. The slab is Mo100, with its lowest 50 atoms held, in a cell of 1.75 nm² by 25 Å, with a dipole correction. Its k-mesh is 2×2 shifted for structures and 3×3 for energies, which are extrapolated from a Gaussian smearing of 0.2 eV. Each energy had a search for lower electronic states. rev-vdW-DF2's also tested for a magnet, and the other methods have spin only where it found one. In a bond or a structure the slab's atoms are marked (s) and the layer's (l), and z is from the slab's highest atom under the layer alone. Atoms count as bonded within 1.22 times the sum of their covalent radii plus 0.1 Å, and hollows of different stacking aren't told apart. Wavenumbers are with the slab held still, so by the reduced mass the stretch of a bond to one of its atoms is too low, by up to about half where that atom is much the lighter. The layer is held still too, so the stretch of a heavy atom's bond to one of its light atoms can be several times too low. The layer's copies are spectators, and whatever the equation names is added to them. Every structure has that same count, which stay whole on the slab but are arranged anew, and its energy is taken against the layer alone, as its own search arranged it, which needn't be the lowest way. What is added can squeeze the spectators into the rest of a small cell, which can cost more than on a wide face at this coverage. Only a metal atom that is added, bare or in a complex, may bond to spectators, and not if one of its ligands is their like. Any other bond to one counts as another species, and so as another step. Whether such a layer would form, or last at a process's temperature, isn't tested here.", "the_layer_alone_in_rev-vdW-DF2": {"copies_by_their_bonds": {"N to 3 Mo": 5}}, "known_errors": ["Against 9 binding energies of H, O and small molecules on Ru, Rh and Ir, derived from measurements, the mean absolute error was 0.33 eV (29% of the mean size) in rev-vdW-DF2, 0.49 (43%) in r²SCAN+rVV10, 0.33 (29%) in optB88-vdW and 0.29 (25%) in RPBE. In rev-vdW-DF2, all of them were too strong. RPBE's error is mostly that of NH₃ and two alkanes, which it binds too weakly or not at all. In rev-vdW-DF2, 7 differences between them of over 0.2 eV (0.61 on average) were 25% off, and 100% had the right sign. So rev-vdW-DF2 missed our pass mark (0.2 eV and 25%, with differences under 50% off and 85% right in sign). Trends between faces are barely tested. No measured case had a halogen, a precursor or a large ligand, or was on Mo or a compound.", "That check is of clean faces. Among spectators only two values were checked, water's binding among O on Ru and CO's barrier to burning among O on Rh (with 0.44 of a layer, against the measured 0.5), and the mean absolute error was 0.18 eV (20% of the mean size) in rev-vdW-DF2, 0.33 (37%) in r²SCAN+rVV10, 0.18 (21%) in optB88-vdW and 0.27 (30%) in RPBE. These are too few for a pass.", "A lower arrangement may exist. A fragment that is no step's reactant has seldom had such a start.", "Of 161 random states and tops on covered faces, a search twice as long from another seed found one lower by over 0.1 eV for 29 (18%), by 1.12 eV at most, and only a higher one for 25. It found one for 1 of the 2 that had none.", "In 14 random cases with no spin in the narrower cells, VASP's r²SCAN+rVV10 gave the saddles' heights over their two ends within 0.008 eV of this program's on average (1.0% of their mean size), and 0.04 eV at worst."], "search": "The learned potential PET-MAD relaxed 69 starts, and then 32 changes to the lowest. Some were set aside, as a spectator broke up (17 starts); it bonded to a spectator (4 starts). Another learned potential relaxed the lowest again. DFT relaxed 4 of the proposed structures.", "reaction": "BH3(g) → BH2* + 0.5 H2(g)", "its_energy_eV": {"covered": {"rev-vdW-DF2": -2.37, "r²SCAN+rVV10": -2.58, "optB88-vdW": -2.2, "RPBE": -1.73, "range": "0.85 eV, 38% of their mean size (0.38 eV without RPBE)", "signs": "agree"}, "clean": {"rev-vdW-DF2": -2.46, "r²SCAN+rVV10": -2.66, "optB88-vdW": -2.31, "RPBE": -2.05}}, "rise_from_the_clean_face_eV": {"rev-vdW-DF2": 0.09, "r²SCAN+rVV10": 0.08, "optB88-vdW": 0.1, "RPBE": 0.33, "range": "0.25 eV, 167% of their mean size (0.02 eV without RPBE)", "signs": "agree"}, "in_rev-vdW-DF2": {"bonded": "B to 4 Mo; H to 1 Mo", "bonded_on_the_clean_face": "B to 4 Mo; H to 1 Mo (×2)", "bonds_to_the_slab_Å": {"B1–Mo(s)": [2.15, 2.17, 2.61, 2.69], "H2–Mo(s)": [2.09]}, "own_bonds_Å": {"B1–H2": 1.25, "B1–H3": 1.24}, "bader_charge_e": -0.74, "bader_charges_e": {"B1": 0.34, "H2": -0.54, "H3": -0.54}, "work_function_eV": {"the_layer_alone": 3.5, "with_it": 3.52}, "wavenumbers_cm-1": "201 312 441 459 495 570 1034 2162 2330", "to_the_nearest_spectators_Å": ["H3–H(l) 2.30", "H2–H(l) 2.49", "H3–H(l) 2.53"], "structure_Å": "B1 0.00 0.00 1.40; H2 -0.67 -0.89 1.97; H3 0.54 0.90 2.05; Mo(s) 1.82 -1.23 -0.02; Mo(s) 0.94 1.32 -0.05; Mo(s) -0.91 -1.28 -0.06; Mo(s) -1.79 1.32 -0.11; H(l) 1.80 2.64 2.87; H(l) -2.97 -0.19 2.62; H(l) -0.24 3.10 3.03"}, "notes": ["Some of the clean face's values are from a cell of another width."], "run_times": ["a search for a fragment's layers with the learned potential PET-MAD (226 atoms): 4,236 s on 16 vCPUs (AMD EPYC).", "anneals by molecular dynamics, and relaxations with a learned potential, and not DFT (170 atoms): 142 s on one shared H100.", "relaxations with a learned potential, and not DFT, 2 runs (170 to 173 atoms): 2 s each on one shared H100.", "rev-vdW-DF2 relaxation of a slab in our DFT code, 8 runs (170 to 173 atoms): 277 to 922 s each on 16 vCPUs (AMD EPYC, Intel Xeon).", "a run of our DFT code that needed more memory, 2 runs (170 to 173 atoms): 297 to 470 s each on 16 vCPUs (AMD EPYC).", "rev-vdW-DF2 single point on a slab in our DFT code, with a search for lower electronic states, 2 runs (170 to 173 atoms): 243 to 303 s each on 32 vCPUs (AMD EPYC).", "a search for a fragment's poses with the learned potential PET-MAD (103 atoms): 173 s on 16 vCPUs (Intel Xeon).", "a search for a fragment's poses among spectators with the learned potential PET-MAD (173 atoms): 569 s on 16 vCPUs (AMD EPYC).", "r²SCAN+rVV10 single point on a slab in our DFT code, with a search for lower electronic states, 2 runs (170 to 173 atoms): 345 to 1,090 s each on 16 vCPUs (AMD EPYC, Intel Xeon).", "optB88-vdW single point on a slab in our DFT code, with a search for lower electronic states, 2 runs (170 to 173 atoms): 108 to 146 s each on 16 vCPUs (AMD EPYC).", "RPBE single point on a slab in our DFT code, with a search for lower electronic states, 2 runs (170 to 173 atoms): 75 to 95 s each on 16 vCPUs (AMD EPYC).", "rev-vdW-DF2 single point on a slab in our DFT code, with a search for lower electronic states (170 atoms): 82 s on 16 vCPUs (AMD EPYC).", "rev-vdW-DF2 force constants of an adsorbate by finite differences in our DFT code (173 atoms): 697 s on 16 vCPUs (AMD EPYC)."]}